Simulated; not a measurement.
{"film": "Mo", "face": "Mo(110)", "precursor": "MoOF4", "co_reactants": ["Al(CH3)3"], "about": "A calculated cycle of thermal atomic layer deposition (ALD), in growth on one face of the film itself, so it says nothing of nucleation on another material. Its values are calculated, and use a measurement only where they say so. The precursor and the process may never have been tried, and volatility wasn't calculated. * marks an adsorbed species, (g) a gas and (s) a solid. Formulas show which atoms are joined, and no multiple bonds.", "caveat": "In rev-vdW-DF2's tests of this slab with Cl, CO and an adatom, a finer k-mesh than the energies' moved an energy of adsorption by up to 0.03 eV (1.5%), a wider cell (where the site was the same) by 0.02 eV (0.8%), and more held layers by 0.02 eV (0.9%), where the percentages are of those energies' mean size.", "series": ["Thermal ALD on Mo(110) with Al(CH3)3, in which the metal's precursor changes", "Thermal ALD on Mo(110) from MoOF4, in which the co-reactant changes", "Thermal ALD from MoOF4 and Al(CH3)3, in which the film or its face changes"], "conditions": "MoOF4 at 10 Pa for 2 s, then Al(CH3)3 at 100 Pa for 10 s, each followed by 5 s in vacuum. Single Al(CH3)3 units are in equilibrium with larger molecules, which are taken to land as such units with no barrier.", "method": {"slab": "The slab was cut from the crystal at rev-vdW-DF2's lattice (a = 3.149 Å), and is 6.7 Å thick, with its lowest 50% of atoms held.", "dft": "Plane-wave PAW DFT in our DFT code. Each adsorbed fragment and each step was calculated alone on a slab about 11 to 14 Å wide. Learned potentials proposed poses and paths, and rev-vdW-DF2 gave the structures and the adsorbates' harmonic vibrations. r²SCAN+rVV10, optB88-vdW and RPBE are single points on those. optB88-vdW is close kin to rev-vdW-DF2, so their agreement shows little. RPBE has no dispersion, and can leave a molecule unbound on those structures, which acts as a false barrier to its landing, so its kinetics means little for bulky precursors.", "network": "The steps were listed by rule: the loss of each ligand, the scissions of small fragments, chosen transfers of H and of ligands, and the ways to volatile products. A step outside that list may be faster. A metal complex or silane that any of our cycles doses is taken only in the pose in which it lands, even where a step makes it on the face. Some have a form that is lower by 0.2 to about 2 eV, so such a step can be far too slow. No step here joins C* to C2*, which can matter. The co-reactant by itself runs on all this cycle's steps, which depend on the precursor's ligands, so its own deposit, and whether growth counts as self-limited, can differ greatly between cycles on one face.", "rates": "Harmonic transition-state theory, on the adsorbates' own modes less a saddle's lowest, with those under 50 cm⁻¹ raised to that, and ideal gases with their full entropy. There's no tunnelling, and equivalent paths count once. Diffusion and a molecule's landing in its adsorbed state are assumed to have no barrier. An atom joins or leaves a solid, with no barrier, as a bare adatom. On a flat face a lone one usually lies well above the solid, so the last ligand may leave more easily at a real step or island. A metal atom can also do so with one of the face's O, as at a kink, and in a further run with one halogen. Either can give etching, which may or may not be real. Where DFT's layers of a compound film's own elements, or of Al or Zn, gather into islands, atoms also pass straight between those and the solids, which can speed etching as well as growth, though a step's values are a lone adatom's. Other atoms first have to leave theirs.", "simulation": "Our own mean-field rate equations, with 15 sites a nm² and nothing fitted to measurements, ran from the clean face for up to 100 cycles. Residues can go on building up for thousands, so even a growth that isn't marked as still changing may later fall, or stop. By-products never return, one with a metal, Si or B but no C or H leaves no faster than its vapour pressure in that functional allows (where it isn't also a reactant, and the calculated solids and 100 Pa of O2 can make it up; RPBE's is often many powers of ten above the others', and can give false etching), and the face keeps its structure. In a cycle, residues stay on top and block the face, and a solid that their chemical potentials favour is only noted. The precursor was also run by itself, on the steps that all its cycles on this face share, and once more with its metal's carbides, nitrides, oxides and phosphides free to grow and one atomic layer of the film within reach. Any carbon of its own can also become graphite, with no barrier, in a third such run, and in no other. In those three its own O, and its N except on a nitride, are crowded as its other fragments are. No other solid has a surface of its own, so the model can miss the growth of an oxide that ends a real window. The cycles ended sooner only where they repeated exactly, or were very slow to integrate. Any others are marked as still changing if their deposit varied by over 5% plus 0.005 atoms a nm² in the last 30, unless they swing. A swing's mean can depend on the time steps. Bare foreign adatoms that are under 1e-20 a site name no solid, unless the face also holds islands of them, or bare carbon chains.", "crowding": "A fragment's binding weakens as in DFT's layers of it, or of one with the same two or more atoms other than H, and steeply beyond the densest, which a small cell can make too sharp for a large ligand. Any other, and NH3, is raised by the layer's spreading pressure times its van der Waals footprint, and if it's volatile by at most its binding. Any attraction in DFT's layers is left out, unless single atoms gather into islands. A gas with a calculated vapour pressure counts as volatile above 1e-4 Pa, a sharp switch that can itself start or stop the growth. Only this cycle's own layers lend their curves, so another cycle on this face may crowd the same fragment differently. A molecule that may lie on top of the layer takes almost no room, so one that evaporates slowly can pile up past a layer. A metal complex's saddle is raised as its reactants are, and any other by the mean of its two sides. There are no hydrogen bonds between unlike species, so NH3 and H2O are hindered too much. In 5678 of our rev-vdW-DF2 calculations of a fragment or a saddle in a layer of another, made after this rule was chosen, the mean rise was 0.52 eV, and 0.80 eV by this rule, whose mean error was 0.50 eV (77% of the rises' mean size). 40% of those layers were of O, CO, Cl or F, and 75% on pure metals. A full layer can jam, since a step's products need their whole size in it, which can give a false lack of growth. Growth can be very sensitive to those sizes: making one residue 7% smaller cut one cycle's a hundredfold, and giving fragments that differ only in H their own sizes, in place of one, moved some onsets by over 200 K, in several functionals alike. The model also assumes that H crowds only H, that bare metal atoms crowd only each other, that a co-reactant's own O, N, halogen, Si, B, Al or Zn species crowd only each other (but for O beside a halide or oxide precursor), and that all the rest crowd each other. In DFT's layers those groups do crowd each other. The assumption stands in for a real layer's defects and for reactions on top of it, so the groups' amounts can add up to more than a real face holds. One further run has a single group."}, "checks_against_measurements": ["This model missed our pass mark against published processes (70% of each outcome right, and temperatures within 50 K, better than guessing their median and 75% in order). So did an earlier version, whose cases guided its changes. It ran at its own doses, on flat faces, and is fitted to no case, but wasn't built blind to any. Growth counted, self-limited or not, at any temperature that the paper tried, unless one foreign solid stayed favoured. The figures are rev-vdW-DF2's. Its new cases are too few for a pass. Of 6 processes that grew the metal, it grew it in 3, but all of those are just old cases with one more dose. In 6 that grew an oxide or a nitride, it grew no metal, but nothing else either. For 7 precursors, its temperatures of decomposition were a mean 219 K from the published ones (42% of the absolute temperature; +162 K with its sign), or 120 K (23%; +40 K) if their carbon can become graphite, against 85 K for guessing their median. Many of the published ones are only upper bounds, and one is disputed. On the old cases, which are no test of the changes, it grew the metal in 19 of the 24 that did (RPBE in 4, and rev-vdW-DF2 in 2 if every adsorbate crowds every other), and wrongly in 3 of the 11 that didn't. It was off by 78 K (16%; +58 K) in 18 lowest reported temperatures of growth, against 47 K for guessing, and by 267 K (50%; +255 K) in 8 of decomposition, or 126 K (24%; +37 K) with graphite, against 86 K. Temperatures outside 50 to 650 °C count as those ends, and without graphite 9 of the 15 precursors didn't decompose below 650 °C. Most of the processes that grew the metal burn the ligands of Ru, Rh or Ir, and none confirms the model's growth from a chloride, or of a silicide or an aluminide.", "Against the tabulated enthalpies of 26 whole reactions of 12 precursors (halides, carbonyls and RuO₄), for each molecule of precursor, the mean absolute error was 1.57 eV (47% of the mean size) in rev-vdW-DF2, 1.59 (47%) in r²SCAN+rVV10, 1.94 (57%) in optB88-vdW and 1.76 (52%) in RPBE. Every one was too far uphill in every method, so the methods' spread doesn't show this error. VASP repeated three of them in all but RPBE, and was a further 0.05 to 0.36 eV uphill (2% to 13% of the error). In rev-vdW-DF2, 93 differences between them of over 0.3 eV (5.1 on average) were 15% off, and 95% had the right sign. So rev-vdW-DF2 missed our pass mark (0.5 eV and 15%). For 3 that burn two precursors' ligands, the mean absolute error was 5.53 eV (8.9% of the mean size) in rev-vdW-DF2, 4.46 (7.1%) in r²SCAN+rVV10, 5.67 (9.1%) in optB88-vdW and 4.88 (7.8%) in RPBE. So rev-vdW-DF2 missed our pass mark (the same).", "Against 15 barriers of small molecules on Ru, Rh, Ir and NiAl, derived from measurements (three are those of functionals that match molecular beams, one of them RPBE), the mean absolute error was 0.41 eV (46% of the mean size) in rev-vdW-DF2, 0.50 (55%) in r²SCAN+rVV10, 0.35 (39%) in optB88-vdW and 0.16 (18%) in RPBE. On average rev-vdW-DF2 put the 7 from the gas 0.56 eV (77%) too low, the 5 splittings on the surface 0.29 eV (31%) too low and the 3 recombinations 0.28 eV (22%) too high. In rev-vdW-DF2, 29 differences between them of over 0.2 eV (0.87 on average) were 58% off, and 86% had the right sign. So rev-vdW-DF2 missed our pass mark (0.2 eV and 25%, with differences under 50% off and 85% right in sign). RPBE met it. Trends between faces are barely tested. No measured case had a halogen, a precursor or a large ligand, or was on Mo or a silicide.", "Against 9 binding energies of H, O and small molecules on Ru, Rh and Ir, derived from measurements, the mean absolute error was 0.33 eV (29% of the mean size) in rev-vdW-DF2, 0.49 (43%) in r²SCAN+rVV10, 0.33 (29%) in optB88-vdW and 0.29 (25%) in RPBE. In rev-vdW-DF2, all of them were too strong. RPBE's error is mostly that of NH₃ and two alkanes, which it binds too weakly or not at all. In rev-vdW-DF2, 7 differences between them of over 0.2 eV (0.61 on average) were 25% off, and 100% had the right sign. So rev-vdW-DF2 missed our pass mark (0.2 eV and 25%, with differences under 50% off and 85% right in sign). Trends between faces are barely tested. No measured case had a halogen, a precursor or a large ligand, or was on Mo or a compound."], "this_network": {"fragments": 77, "steps": {"with a saddle": 125, "with no saddle on their lowest proposed path": 8, "with an estimated top": 8, "dropped, since a fragment of theirs falls apart by itself": 1}, "layers": 14}, "how_steps_are_given": "Each functional's list is the reaction energy and the barrier (electronic, in eV), and log10 of the rate constant per second at 200, 300 and 400 °C. All are for the bare face, and count from reactants that lie apart, so crowding changes them. A rate is the constant times each reactant's coverage, and a landing's is for one site at its dose's pressure. The bonds and the prefactor are rev-vdW-DF2's, and the prefactor goes with the electronic barrier at 300 °C. The lists of fastest steps rank only scissions, chosen transfers and desorption, and not additions or most other reverse steps, which may be faster.", "cycle": {"simulation": "rev-vdW-DF2's at 400 °C", "outcome": "no growth of Mo, with solid C favoured", "route": "A closed route for one unit of film, which doesn't run at any useful rate. It's pieced together from the commonest steps in any of that simulation's cycles, with a preference for taking up a co-reactant and for ordinary by-products.", "net": {"reaction": "MoOF4(g) + 2 Al(CH3)3(g) → Mo(s) + 2 Al(CH3)F2(g) + CO(g) + 3 CH4(g)", "electronic energy, and free energy at 200, 300 and 400 °C with each gas at 1 bar, in eV": {"rev-vdW-DF2": [-4.12, -5.79, -6.13, -6.46], "r²SCAN+rVV10": [-4.09, -5.76, -6.1, -6.43], "optB88-vdW": [-4.06, -5.72, -6.06, -6.39], "RPBE": [-3.99, -5.65, -5.99, -6.32]}, "agreement": "The functionals agree on the sign at 300 °C, where they differ by up to 0.14 eV, or 2% of its mean size.", "by_other_methods": {"about": "Enthalpy at 298 K, partly from measurement. The gases and the solid's free atoms are in each method, in Gaussians, with rev-vdW-DF2's vibrations. The atoms condense by their elements' measured enthalpies of sublimation (CRC Handbook, 2000), and a compound forms from its elements in rev-vdW-DF2. It has no spin–orbit coupling, whose lowering of a heavy atom would put deposition further downhill. No rate or simulation uses it. Against the tabulated enthalpies of 12 reductions of gaseous halides and oxides by H₂, the mean absolute error was 0.46 eV (20% of the mean size) in ωB97M-V, 0.55 (23%) in ωB97M(2) and 0.35 (15%) in CCSD(T). So ωB97M-V missed our pass mark (0.5 eV and 15%). On the 26 reactions by which the slabs' methods were checked, the mean absolute error was 0.72 eV (21% of the mean size) in ωB97M-V, 0.85 (25%) in ωB97M(2) and 0.32 (9.4%) in CCSD(T). On the 3 that burn ligands, the mean absolute error was 1.68 eV (2.7% of the mean size) in ωB97M-V, 1.68 (2.7%) in ωB97M(2) and 0.32 (2.1%) in CCSD(T) (on the 1 that gave a value). No scored case had Rh or Ir.", "enthalpy_at_25_°C_eV": {"CCSD(T)": -6.35, "ωB97M-V": -6.04, "ωB97M(2)": -5.51}}}, "doses": [{"dose": "MoOF4", "sum": "MoOF4(g) + Al* → Mo(s) + AlO* + 4 F*", "steps": [{"step": "MoOF4(g) → MoOF4*", "rev-vdW-DF2": [-3.61, 0.0, 3.8, 3.7, 3.7], "r²SCAN+rVV10": [-4.19, 0.0, 3.8, 3.7, 3.7], "optB88-vdW": [-3.7, 0.0, 3.8, 3.7, 3.7], "RPBE": [-2.01, 0.0, 3.8, 3.7, 3.7]}, {"step": "MoOF4* → MoOF3* + F*, with no saddle by assumption", "note": "Many starts of MoOF4* fell apart as they relaxed on the learned potential PET-MAD, so the simulation lets it split and rejoin with no saddle, beside any path that has one. DFT didn't test that.", "reaction_energy_eV": {"rev-vdW-DF2": -0.59, "r²SCAN+rVV10": -0.57, "optB88-vdW": -0.61, "RPBE": -0.79}}, {"step": "MoOF3* → MoOF2* + F*", "rev-vdW-DF2": [-0.16, 0.44, 8.0, 8.8, 9.4], "r²SCAN+rVV10": [-0.23, 0.38, 8.7, 9.4, 9.9], "optB88-vdW": [-0.16, 0.41, 8.3, 9.1, 9.6], "RPBE": [0.0, 0.64, 5.9, 7.0, 7.9], "bonds_at_the_saddle": "Mo–F 2.38 Å", "log10_prefactor": 12.7}, {"step": "MoOF2* → MoOF* + F*", "rev-vdW-DF2": [-0.32, 0.49, 7.6, 8.5, 9.1], "r²SCAN+rVV10": [-0.36, 0.48, 7.7, 8.6, 9.2], "optB88-vdW": [-0.32, 0.47, 7.8, 8.6, 9.2], "RPBE": [-0.27, 0.53, 7.1, 8.1, 8.8], "bonds_at_the_saddle": "Mo–F 2.51 Å", "log10_prefactor": 12.8}, {"step": "MoOF* → MoF* + O*", "rev-vdW-DF2": [-0.1, 0.67, 5.5, 6.8, 7.6], "r²SCAN+rVV10": [-0.15, 0.67, 5.6, 6.8, 7.7], "optB88-vdW": [-0.11, 0.65, 5.8, 7.0, 7.9], "RPBE": [-0.21, 0.56, 6.7, 7.7, 8.5], "bonds_at_the_saddle": "Mo–O 3.62 Å", "log10_prefactor": 12.7}, {"step": "MoF* → Mo* + F*", "rev-vdW-DF2": [0.16, 0.58, 6.5, 7.6, 8.3], "r²SCAN+rVV10": [0.12, 0.62, 6.1, 7.2, 8.0], "optB88-vdW": [0.13, 0.55, 6.8, 7.8, 8.5], "RPBE": [0.41, 0.72, 5.0, 6.3, 7.3], "bonds_at_the_saddle": "Mo–F 2.80 Å", "log10_prefactor": 12.7}, {"step": "Al* + O* → AlO*", "rev-vdW-DF2": [0.28, 0.46, 7.9, 8.8, 9.4], "r²SCAN+rVV10": [0.33, 0.56, 6.8, 7.9, 8.6], "optB88-vdW": [0.26, 0.46, 7.9, 8.8, 9.4], "RPBE": [0.35, 0.5, 7.5, 8.4, 9.1], "bonds_at_the_saddle": "Al–O 2.72 Å", "log10_prefactor": 12.8}, {"step": "Mo* → Mo(s)", "reaction_energy_eV": {"rev-vdW-DF2": -1.12, "r²SCAN+rVV10": -1.18, "optB88-vdW": -1.03, "RPBE": -0.99}}]}, {"dose": "Al(CH3)3", "sum": "2 Al(CH3)3(g) + AlO* + 4 F* → 2 Al(CH3)F2(g) + Al* + CO(g) + 3 CH4(g)", "steps": [{"step": "Al(CH3)3(g) → Al(CH3)3*", "times": "2", "rev-vdW-DF2": [-1.86, 0.0, 5.0, 4.9, 4.9], "r²SCAN+rVV10": [-2.17, 0.0, 5.0, 4.9, 4.9], "optB88-vdW": [-1.77, 0.0, 5.0, 4.9, 4.9], "RPBE": [-0.57, 0.0, 4.7, 3.7, 3.1]}, {"step": "Al(CH3)3* → Al(CH3)2* + CH3*", "times": "2", "note": "Its lowest proposed path had no saddle. Any further barrier is the height of a pose on that path over the lowest one.", "rev-vdW-DF2": [-0.53, 0.0, 13.0, 13.1, 13.1], "r²SCAN+rVV10": [-0.52, 0.0, 13.0, 13.1, 13.1], "optB88-vdW": [-0.49, 0.0, 13.0, 13.1, 13.1], "RPBE": [-0.64, 0.0, 13.0, 13.1, 13.1], "log10_prefactor": 13.1}, {"step": "Al(CH3)2* → Al(CH3)* + CH3*", "times": "2", "note": "Its lowest proposed path had no saddle. Any further barrier is the height of a pose on that path over the lowest one.", "rev-vdW-DF2": [-0.7, 0.0, 13.0, 12.9, 12.8], "r²SCAN+rVV10": [-0.75, 0.0, 13.0, 13.1, 13.1], "optB88-vdW": [-0.63, 0.05, 12.1, 12.1, 12.1], "RPBE": [-0.6, 0.11, 11.5, 11.6, 11.6], "log10_prefactor": 12.9}, {"step": "AlO* → Al* + O*", "rev-vdW-DF2": [-0.28, 0.18, 10.8, 11.1, 11.4], "r²SCAN+rVV10": [-0.33, 0.23, 10.3, 10.7, 11.0], "optB88-vdW": [-0.26, 0.2, 10.6, 11.0, 11.2], "RPBE": [-0.35, 0.15, 11.1, 11.4, 11.6], "bonds_at_the_saddle": "Al–O 2.72 Å", "log10_prefactor": 12.7}, {"step": "CH3* → CH2* + H*", "rev-vdW-DF2": [-0.24, 0.65, 7.5, 8.5, 9.2], "r²SCAN+rVV10": [-0.32, 0.68, 7.2, 8.2, 9.0], "optB88-vdW": [-0.21, 0.69, 7.1, 8.2, 8.9], "RPBE": [-0.2, 0.69, 7.2, 8.2, 9.0], "bonds_at_the_saddle": "C–H 1.59 Å", "log10_prefactor": 14.3}, {"step": "CH2* → CH* + H*", "rev-vdW-DF2": [-0.77, 0.17, 11.3, 11.5, 11.6], "r²SCAN+rVV10": [-0.85, 0.16, 11.4, 11.5, 11.7], "optB88-vdW": [-0.77, 0.2, 11.0, 11.2, 11.4], "RPBE": [-0.75, 0.18, 11.2, 11.4, 11.5], "bonds_at_the_saddle": "C–H 1.51 Å", "log10_prefactor": 13.0}, {"step": "CH* → C* + H*", "rev-vdW-DF2": [-0.01, 1.11, 2.3, 4.2, 5.5], "r²SCAN+rVV10": [-0.03, 1.18, 1.5, 3.5, 4.9], "optB88-vdW": [0.04, 1.17, 1.6, 3.6, 5.0], "RPBE": [0.16, 1.24, 0.9, 3.0, 4.5], "bonds_at_the_saddle": "C–H 1.53 Å", "log10_prefactor": 13.9}, {"step": "C* + O* → CO*", "rev-vdW-DF2": [1.73, 2.56, -13.8, -9.0, -5.7], "r²SCAN+rVV10": [1.88, 2.79, -16.1, -11.0, -7.4], "optB88-vdW": [1.71, 2.54, -13.5, -8.8, -5.5], "RPBE": [1.4, 2.42, -12.3, -7.8, -4.7], "bonds_at_the_saddle": "C–O 1.88 Å", "log10_prefactor": 13.5}, {"step": "CO* → CO(g)", "rev-vdW-DF2": [1.97, 1.97, -4.7, -1.1, 1.4], "r²SCAN+rVV10": [2.17, 2.17, -6.7, -2.8, -0.1], "optB88-vdW": [1.91, 1.91, -4.0, -0.5, 1.8], "RPBE": [1.45, 1.45, 0.9, 3.5, 5.3], "log10_prefactor": 16.2}, {"step": "Al(CH3)* + H* → Al* + CH4*", "times": "3", "note": "Its top isn't a converged saddle, but is held where a learned potential's was.", "rev-vdW-DF2": [0.69, 1.31, -2.2, 0.1, 1.7], "r²SCAN+rVV10": [0.83, 1.38, -3.0, -0.5, 1.2], "optB88-vdW": [0.66, 1.45, -3.7, -1.2, 0.6], "RPBE": [0.66, 1.79, -7.3, -4.1, -1.9], "log10_prefactor": 11.6}, {"step": "Al* + CH3* → Al(CH3)*", "rev-vdW-DF2": [0.12, 0.78, 4.6, 6.1, 7.1], "r²SCAN+rVV10": [0.14, 0.82, 4.2, 5.8, 6.8], "optB88-vdW": [0.03, 0.74, 5.0, 6.4, 7.4], "RPBE": [-0.33, 0.67, 5.8, 7.0, 7.9], "bonds_at_the_saddle": "Al–C 2.18 Å", "log10_prefactor": 13.0}, {"step": "CH4* → CH4(g)", "times": "3", "rev-vdW-DF2": [0.12, 0.12, 11.2, 11.2, 11.2], "r²SCAN+rVV10": [0.16, 0.16, 10.8, 10.9, 10.9], "optB88-vdW": [0.16, 0.16, 10.8, 10.9, 11.0], "RPBE": [-0.08, 0.0, 13.0, 13.0, 12.7], "log10_prefactor": 12.3}, {"step": "Al* + F* → AlF*", "times": "2", "rev-vdW-DF2": [-0.67, 0.47, 8.1, 9.0, 9.6], "r²SCAN+rVV10": [-0.62, 0.63, 6.4, 7.6, 8.4], "optB88-vdW": [-0.66, 0.47, 8.1, 9.0, 9.6], "RPBE": [-0.95, 0.46, 8.2, 9.1, 9.7], "bonds_at_the_saddle": "Al–F 2.32 Å", "log10_prefactor": 13.1}, {"step": "AlF* + CH3* → Al(CH3)F*", "times": "2", "note": "Its lowest proposed path had no saddle. Any further barrier is the height of a pose on that path over the lowest one.", "rev-vdW-DF2": [0.63, 0.64, 6.1, 7.2, 8.0], "r²SCAN+rVV10": [0.67, 0.67, 6.3, 7.4, 8.2], "optB88-vdW": [0.51, 0.66, 5.9, 7.1, 7.9], "RPBE": [0.41, 0.68, 5.7, 6.9, 7.8], "log10_prefactor": 12.8}, {"step": "Al(CH3)F* + F* → Al(CH3)F2*", "times": "2", "rev-vdW-DF2": [-0.49, 0.07, 11.7, 11.8, 11.9], "r²SCAN+rVV10": [-0.49, 0.08, 11.6, 11.7, 11.8], "optB88-vdW": [-0.52, 0.06, 11.8, 11.9, 12.0], "RPBE": [-0.53, 0.07, 11.7, 11.8, 11.9], "bonds_at_the_saddle": "Al–F 3.14 Å", "log10_prefactor": 12.4}, {"step": "Al(CH3)F2* → Al(CH3)F2(g)", "times": "2", "rev-vdW-DF2": [1.8, 1.8, -1.5, 1.7, 3.9], "r²SCAN+rVV10": [2.15, 2.15, -5.2, -1.4, 1.3], "optB88-vdW": [1.85, 1.85, -2.0, 1.2, 3.5], "RPBE": [1.07, 1.07, 6.2, 8.1, 9.3], "log10_prefactor": 17.5}]}]}, "competing_reactions": {"fastest_steps_of_each_reactant_and_ligand": {"MoOF4*": [{"step": "MoOF4* → MoOF3* + F*, with no saddle by assumption", "values": "as above"}, {"step": "MoOF4* + Al(CH3)2* → Al(CH3)2F* + MoOF3*", "note": "Its top isn't a converged saddle, but is held where a learned potential's was.", "rev-vdW-DF2": [-0.99, 0.1, 11.9, 12.1, 12.2], "r²SCAN+rVV10": [-0.94, 0.09, 12.0, 12.2, 12.3], "optB88-vdW": [-1.04, 0.1, 12.0, 12.1, 12.2], "RPBE": [-1.22, 0.34, 9.4, 10.0, 10.4], "log10_prefactor": 13.0}, {"step": "MoOF4* → MoF4* + O*", "rev-vdW-DF2": [-0.93, 0.13, 11.3, 11.6, 11.8], "r²SCAN+rVV10": [-0.98, 0.12, 11.4, 11.6, 11.8], "optB88-vdW": [-0.93, 0.12, 11.5, 11.7, 11.8], "RPBE": [-0.93, 0.1, 11.7, 11.9, 12.0], "bonds_at_the_saddle": "Mo–O 2.60 Å", "log10_prefactor": 12.7}, {"step": "MoOF4* → MoOF4(g)", "rev-vdW-DF2": [3.61, 3.61, -20.1, -13.5, -8.9], "r²SCAN+rVV10": [4.19, 4.19, -26.3, -18.6, -13.3], "optB88-vdW": [3.7, 3.7, -21.1, -14.4, -9.7], "RPBE": [2.01, 2.01, -3.1, 0.5, 3.0], "log10_prefactor": 18.2}], "Al(CH3)3*": [{"step": "Al(CH3)3* → Al(CH3)2* + CH3*", "values": "as above"}, {"step": "MoOF4* + Al(CH3)3* → Al(CH3)3F* + MoOF3*", "rev-vdW-DF2": [-0.42, 0.28, 10.4, 10.9, 11.3], "r²SCAN+rVV10": [-0.34, 0.36, 9.6, 10.2, 10.7], "optB88-vdW": [-0.5, 0.28, 10.4, 10.9, 11.3], "RPBE": [-0.82, 0.44, 8.8, 9.6, 10.2], "bonds_at_the_saddle": "Mo–F 3.23 Å, Al–F 2.19 Å", "log10_prefactor": 13.4}, {"step": "Al(CH3)3* → Al(CH3)3(g)", "rev-vdW-DF2": [1.86, 1.86, -0.5, 2.9, 5.3], "r²SCAN+rVV10": [2.17, 2.17, -3.8, 0.2, 3.0], "optB88-vdW": [1.77, 1.77, 0.4, 3.7, 6.0], "RPBE": [0.57, 0.57, 13.0, 13.1, 13.1], "log10_prefactor": 19.3}], "CH3*": [{"step": "CH3* → CH2* + H*", "values": "as above"}, {"step": "CH3* + O* → CH2* + OH*", "rev-vdW-DF2": [0.88, 1.38, -0.5, 1.8, 3.5], "r²SCAN+rVV10": [0.85, 1.44, -1.2, 1.3, 3.1], "optB88-vdW": [0.91, 1.45, -1.3, 1.2, 3.0], "RPBE": [0.91, 1.44, -1.2, 1.3, 3.1], "bonds_at_the_saddle": "C–H 1.57 Å, H–O 1.21 Å", "log10_prefactor": 14.0}, {"step": "CH3* → CH3(g)", "rev-vdW-DF2": [2.68, 2.68, -11.1, -6.3, -2.9], "r²SCAN+rVV10": [2.65, 2.65, -10.8, -6.0, -2.7], "optB88-vdW": [2.58, 2.58, -10.0, -5.3, -2.1], "RPBE": [2.04, 2.04, -4.3, -0.7, 1.9], "log10_prefactor": 17.3}]}, "the_precursor_alone": {"about": "One dose and purge of the precursor on the clean face at 400 °C, in rev-vdW-DF2's simulation.", "gases_given_off_less_taken_up_per_nm2": {"MoOF4(g)": -6.8, "MoF5(g)": 2.8, "MoO2F2(g)": 0.8, "MoOF3(g)": 0.39, "MoF4(g)": 0.15}, "left_on_each_nm2": {"F*": 9.5, "O*": 4.8}, "doubt": "For its gases to leave at 400 °C, the model's crowding has to weaken their binding: MoF5's by at least 1.3 eV, MoO2F2's by at least 1.5 eV and MoOF3's by at least 1.5 eV. On a real face they may stay, or react in another way.", "one_of_its_routes": "MoOF4(g) → 1/5 Mo(s) + 4/5 MoF5(g) + O*", "steps": [{"step": "MoOF4(g) → MoOF4*", "values": "as above"}, {"step": "MoOF4* → MoF4* + O*", "times": "4/5", "values": "as above"}, {"step": "MoOF4* → MoOF3* + F*, with no saddle by assumption", "times": "1/5", "values": "as above"}, {"step": "MoOF3* → MoF3* + O*", "times": "1/5", "rev-vdW-DF2": [-0.43, 0.38, 8.9, 9.6, 10.1], "r²SCAN+rVV10": [-0.48, 0.34, 9.3, 9.9, 10.3], "optB88-vdW": [-0.42, 0.37, 9.0, 9.6, 10.1], "RPBE": [-0.37, 0.45, 8.1, 8.9, 9.5], "bonds_at_the_saddle": "Mo–O 2.86 Å", "log10_prefactor": 12.9}, {"step": "MoF3* → MoF2* + F*", "times": "1/5", "rev-vdW-DF2": [-0.44, 0.35, 9.0, 9.7, 10.1], "r²SCAN+rVV10": [-0.51, 0.34, 9.2, 9.8, 10.2], "optB88-vdW": [-0.47, 0.33, 9.2, 9.8, 10.3], "RPBE": [-0.25, 0.53, 7.1, 8.1, 8.8], "bonds_at_the_saddle": "Mo–F 2.26 Å", "log10_prefactor": 12.8}, {"step": "MoF2* → MoF* + F*", "times": "1/5", "rev-vdW-DF2": [0.3, 0.93, 4.0, 5.7, 6.9], "r²SCAN+rVV10": [0.25, 0.94, 3.9, 5.6, 6.8], "optB88-vdW": [0.3, 0.93, 4.0, 5.7, 7.0], "RPBE": [0.15, 0.79, 5.5, 6.9, 8.0], "bonds_at_the_saddle": "Mo–F 2.29 Å", "log10_prefactor": 13.9}, {"step": "MoF* → Mo* + F*", "times": "1/5", "values": "as above"}, {"step": "MoF4* + F* → MoF5*, with no saddle by assumption", "times": "4/5", "note": "Many starts of MoF5* fell apart as they relaxed on the learned potential PET-MAD, so the simulation lets it split and rejoin with no saddle, beside any path that has one. DFT didn't test that.", "reaction_energy_eV": {"rev-vdW-DF2": 0.63, "r²SCAN+rVV10": 0.6, "optB88-vdW": 0.64, "RPBE": 0.44}}, {"step": "MoF5* → MoF5(g)", "times": "4/5", "rev-vdW-DF2": [4.0, 4.0, -23.3, -16.0, -11.0], "r²SCAN+rVV10": [4.52, 4.52, -28.8, -20.6, -14.8], "optB88-vdW": [4.08, 4.08, -24.1, -16.7, -11.6], "RPBE": [2.62, 2.62, -8.6, -3.9, -0.6], "log10_prefactor": 19.2}, {"step": "Mo* → Mo(s)", "times": "1/5", "values": "as above"}]}, "by_thermodynamics": {"about": "Each reactant's most favourable overall reaction by itself or with the film, whatever its rate, among the calculated solids and this network's gases, by rev-vdW-DF2's free energy at 300 °C.", "MoOF4": "none", "Al(CH3)3": {"reaction": "9 Mo(s) + Al(CH3)3(g) → Mo3Al(s) + 3 Mo2C(s) + 9/2 H2(g)", "electronic energy, and free energy at 200, 300 and 400 °C with each gas at 1 bar, in eV": {"rev-vdW-DF2": [-1.52, -3.78, -4.08, -4.39], "r²SCAN+rVV10": [-1.05, -3.31, -3.6, -3.91], "optB88-vdW": [-1.21, -3.47, -3.77, -4.08], "RPBE": [-0.38, -2.64, -2.94, -3.25]}, "agreement": "The functionals agree on the sign at 300 °C, where they differ by up to 1.14 eV, or 32% of its mean size."}}, "decomposition_in_the_gas": {"method": "Single points in Gaussian bases in our DFT code, on PBE0-D3(BJ) structures, for the single steps that a search with the learned potential OrbMol-v2 found likeliest. Saddles have transition-state theory's rates, and bonds that break without one a ceiling, from rejoining at every collision. The rates are for 10 Pa of the vapour in 100 Pa of N2, and are forward ones alone, so less is lost where the products rejoin. Surfaces, chains and routes of several steps aren't counted, and can be far faster. Against 5 measured rates of silanes' and aluminium alkyls' eliminations at high pressure, the rates were off by a mean factor of 18.1 in ωB97M-V, 19.8 in PBE0-D3(BJ) and 86.0 in r²SCAN-D4. As free-energy barriers, in ωB97M-V, 8 differences between them of over 0.2 eV (0.68 on average) were 29% off, and 100% had the right sign. So ωB97M-V missed our pass mark (tenfold, with differences under 50% off and 85% right in sign). No transition metal's rate was checked, nor the slowing at low pressure. These rates aren't in the simulation.", "MoOF4": {"fastest_at_400_°C": "MoOF4 → MoOF3 + F", "log10 of a ceiling on the calculated channels' forward rate per second at 200, 300 and 400 °C": {"ωB97M-V": [-27.2, -19.4, -14.2], "PBE0-D3(BJ)": [-27.4, -19.6, -14.3], "r²SCAN-D4": [-32.3, -23.6, -17.5], "ωB97M(2)": [-28.7, -20.7, -15.2], "CCSD(T)": [-27.8, -19.9, -14.6]}}, "Al(CH3)3": {"fastest_at_400_°C": "Al(CH3)3 → Al(CH3)2 + CH3", "log10 of a ceiling on the calculated channels' forward rate per second at 200, 300 and 400 °C": {"ωB97M-V": [-21.6, -14.8, -9.9], "PBE0-D3(BJ)": [-18.9, -12.6, -8.1], "r²SCAN-D4": [-17.6, -11.4, -7.1], "ωB97M(2)": [-21.1, -14.3, -9.6], "CCSD(T)": [-20.3, -13.7, -9.0]}}}}, "simulated_growth": {"about": "Simulated every 25 °C. Growth is the metal's atoms a nm² in the last cycle, and counts from 0.15. It's unlimited, as in chemical vapour deposition, if it's over 30 or if a dose of the precursor by itself still deposits over a quarter as much after 200 to 1,900 s of it, on the shared steps, which lack any traps or routes that this cycle's add. That deposit may then still be changing, by tenfold or more. What one reactant deposits otherwise is named at about that share, and etching is a net loss of the metal. Such rates assume an endless supply of gas. Self-limited growth needn't be saturated, since the cycle may clear the residues that stop a reactant by itself. A window is where growth is self-limited, the metal's share of the deposit is within 9 at.% of the film's, the precursor doesn't go on depositing with its residues, and no foreign solid is named. One is named only if it's favoured at the end of every dose (in unlimited growth, of the precursor's), among the elements and the incomplete set of compounds, nearly all binary, that were calculated. The face also has to hold over one atom a nm² of each of its foreign elements, even if only in whole ligands, so a solid may be favoured within a window too. Of several, the one that gains most for each of its atoms is named, though another may be more stable. Where the cycles swing, and no solid passes that test in all of them, one that passes it in over half of them is named. All four functionals put every checked deposition from a halide, a carbonyl or RuO4 too far uphill, by about half of its enthalpy's mean size, so a lack of growth, or etching, may be false even where they agree.", "doubt": "MoOF3 leaves as fast as its vapour pressure in the model allows at 175 °C in r²SCAN+rVV10. That rate is an upper bound, and the pressure can be several powers of ten off, so any etching, onset or end of growth there is unsure.", "rev-vdW-DF2": {"outcomes": {"50 to 225 °C": "no growth of Mo, with solid C favoured", "250 to 300 °C": "no growth of Mo, with solid Al2O3 favoured", "325 to 650 °C": "no growth of Mo, with solid C favoured"}, "°C": [100, 150, 200, 250, 300, 350, 400], "Mo in a cycle": [0, 0, 0, 0, 0, 0, 0], "Mo from the precursor alone": [0, 0, 0, 0, 0, 0, 0], "at_400_°C_where_the_cycles_give_no_growth": {"left_on_each_nm2": {"Al*": 11, "C2*": 6.7, "AlO*": 4.6, "Al(CH3)*": 1.3}}}, "r²SCAN+rVV10": {"outcomes": {"50 to 250 °C": "no growth of Mo, with solid C favoured", "275 to 350 °C": "no growth of Mo, with solid AlF3 favoured", "375 °C": "no growth of Mo, with solid Al2O3 favoured", "400 to 650 °C": "no growth of Mo, with solid C favoured"}, "°C": [100, 150, 200, 250, 300, 350, 400], "Mo in a cycle": [0, 0, 0, 0, 0, 0, 0], "Mo from the precursor alone": [0, 0, 0, 0, 0, 0, 0], "still_changing_in_the_last_cycle": "50, 175, 575 and 625 °C", "earlier_cycles_that_did_grow_where_the_last_doesn't,_if_ten_or_more": {"50 °C": 21, "225 °C": 12}, "where_the_layer_swings_from_cycle_to_cycle_so_that_the_last_ones'_mean_is_given": "600 °C", "at_400_°C_where_the_cycles_give_no_growth": {"left_on_each_nm2": {"Al*": 14, "C2*": 7.0, "AlO*": 4.3, "AlF*": 1.9}}}, "optB88-vdW": {"outcomes": {"50 to 650 °C": "no growth of Mo, with solid C favoured"}, "°C": [100, 150, 200, 250, 300, 350, 400], "Mo in a cycle": [0, 0, 0, 0, 0, 0, 0], "Mo from the precursor alone": [0, 0, 0, 0, 0, 0, 0], "at_400_°C_where_the_cycles_give_no_growth": {"left_on_each_nm2": {"Al*": 7.0, "C2*": 6.6, "AlO*": 3.6, "Al(CH3)*": 3.0}}}, "RPBE": {"outcomes": {"50 to 250 °C": "no growth of Mo, with solid C favoured", "275 to 300 °C": "no growth of Mo, with solid Al2O3 favoured", "325 to 650 °C": "no growth of Mo, with solid C favoured"}, "°C": [100, 150, 200, 250, 300, 350, 400], "Mo in a cycle": [0, 0, 0, 0, 0, 0, 0], "Mo from the precursor alone": [0, 0, 0, 0, 0, 0, 0], "at_400_°C_where_the_cycles_give_no_growth": {"left_on_each_nm2": {"Al*": 11, "C2*": 6.9, "AlO*": 2.5, "Al(CH3)*": 1.6}}}, "rev-vdW-DF2, if every adsorbate crowds every other": {"50 °C": "no growth of Mo", "75 to 650 °C": "no growth of Mo, with solid MoO2 favoured"}, "rev-vdW-DF2, if a metal atom can join or leave the film with one halogen, as at a kink": {"50 to 225 °C": "no growth of Mo, with solid C favoured", "250 °C": "no growth of Mo, with solid Al2O3 favoured", "275 to 650 °C": "no growth of Mo, with solid C favoured"}}, "one_simulated_cycle": {"about": "Cycle 100 of rev-vdW-DF2's simulation at 400 °C, on each nm². Only the largest amounts are given.", "doses": [{"dose": "MoOF4", "gases_given_off_less_taken_up": {}, "left_after_its_purge": {"Al*": 11, "C2*": 6.7, "AlO*": 4.6, "Al(CH3)*": 1.3, "C*": 0.86}}, {"dose": "Al(CH3)3", "gases_given_off_less_taken_up": {"CH3(g)": 0.033, "Al(CH3)3(g)": -0.013}, "left_after_its_purge": {"Al*": 11, "C2*": 6.7, "AlO*": 4.6, "Al(CH3)*": 1.3, "C*": 0.86}}], "atoms_still_piling_up_in_each_cycle": {"Al": 0.01, "H": 0.0052}}, "simulated_window_up_to_400_°C": {"rev-vdW-DF2": "none", "r²SCAN+rVV10": "none", "optB88-vdW": "none", "RPBE": "none", "agreement": "No functional has one.", "rev-vdW-DF2, if every adsorbate crowds every other": "none", "rev-vdW-DF2, if a metal atom can join or leave the film with one halogen, as at a kink": "none"}}